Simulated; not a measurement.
{"formula": "Nb4Sn2C", "space_group": "Pbam", "property": "orbital make-up of the electronic states", "method": {"name": "r²SCAN, with Löwdin's projections of the states", "program": "our DFT code", "known_error": "In our tests on 61 crystals, our DFT code and VASP agreed within 0.05 eV on a centre and 1 point on a share nine times in ten, but another choice of orbitals often changes a share by 10 to 60% of itself, and typically moves a centre by 0.1 eV, or by 0.3 for an early metal's d and 0.7 for a metal's p."}, "notes": ["Our DFT code projects the states on free atoms' orbitals, made orthogonal by Löwdin's method, and our own script averages over energy, so counts and shares are approximate.", "A shell's centre is the mean energy of the middle 80% of its filled states, over all its element's atoms, and its marks are the means around their 10% and 90% points. Its count includes its share of the bonds, so a formally empty shell has one too.", "Energies are from the Fermi level, and states are counted down to −17 eV. A shell may have gaps between its marks, so its centre is a mean and needn't be a level. Weight in a distant band can pull a mark far out, and the centre too.", "Densities of states are of both spins, and are converged to about 5%, except beside narrow peaks and in dips. Those at the Fermi level are averaged over about 0.1 eV, so beside a steep edge they take in its tail.", "The rest of the states lies in shells that aren't named, such as most elements' outer s, or in no orbital, as between the atoms. Most metals' empty p shells aren't projected on, so their neighbours' counts and shares take in part of that weight.", "These states are calculated without spin–orbit coupling, which would split Sn 5p."], "structure": {"cell": {"a": 7.298, "b": 10.293, "c": 3.318}, "sites": [["Nb", "4g", 0.1658, 0.0793, 0], ["Nb", "4h", 0.1277, 0.8099, 0.5], ["Sn", "4g", 0.0663, 0.366, 0], ["C", "2b", 0, 0, 0.5]], "relaxed_in": "r²SCAN", "starting_structure": "a calculated one from the Alexandria database"}, "values": {"filled_shells": {"Nb 4d": {"electrons_per_atom": 4.2, "centre_eV": -2.45, "lower_mark_eV": -6.1, "upper_mark_eV": -0.6}, "Sn 5s": {"electrons_per_atom": 1.3, "centre_eV": -8.24, "lower_mark_eV": -9.9, "upper_mark_eV": -4.4}, "Sn 5p": {"electrons_per_atom": 2.7, "centre_eV": -3.28, "lower_mark_eV": -6.3, "upper_mark_eV": -1.5}, "C 2p": {"electrons_per_atom": 3.1, "centre_eV": -4.49, "lower_mark_eV": -5.5, "upper_mark_eV": -2.8}}, "states_at_the_fermi_level_per_eV_per_atom": 0.48, "mean_states_per_eV_per_atom_in_ranges_from_the_fermi_level": {"−1.5 to 0 eV": 0.63, "−0.3 to 0 eV": 0.4, "0 to 0.3 eV": 0.54, "0 to 1.5 eV": 0.63}, "shares_at_the_fermi_level_percent": {"Nb 4d": 84, "Sn 5p": 8, "C 2p": 1, "Sn 5s": 1, "the rest": 5}, "states_at_the_fermi_level_per_eV_per_atom_of_its_element": {"Nb 4d": 0.71, "Sn 5s": 0.012, "Sn 5p": 0.14, "C 2p": 0.048}}, "ground_state": {"method": "r²SCAN", "program": "our DFT code", "energy_above_hull_meV_per_atom": 47, "magnetic_order": "none"}, "notes_on_the_results": {"notes": ["Within 1.5 eV of the Fermi level the density of states, per eV and atom and averaged over about 0.1 eV, is highest (0.95) at −0.95 eV. Within 1.5 eV of the Fermi level it is lowest (0.37) at −0.25 eV."]}, "run_times": {"this_property": ["Our DFT code, r²SCAN single point with density of states (14 atoms, 220 k-points, 1,260-point k-mesh for the density of states): 41 s on 16 vCPUs (AMD EPYC)."]}}